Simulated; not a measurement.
{"formula": "CeCoIn5", "space_group": "P4/mmm", "property": "relaxed structure and formation energy", "method": {"name": "r²SCAN", "program": "dft", "known_error": "On magnetic metals in our tests, it missed measured formation enthalpies by 0.08 eV per atom and volumes by 2% on average."}, "notes": ["A learned potential took the relaxation's first steps, and DFT finished it. No distortion of lower symmetry was looked for, except any that an order of spins or orbitals brings, so the crystal may be unstable against one.", "The hull is built from a list of measured and predicted phases of these elements, in the same method. Most of those were relaxed by a learned potential and then loosely by DFT, which in a few left the potential's cell as it was.", "In our tests the cohesive energies of 22 transition metals missed by 0.4 eV per atom on average, and a compound carries its elements' errors in proportion.", "The states at the Fermi level are averaged over about 0.1 eV.", "A label such as In1 counts that element's sites, in the structure's order.", "Our list of phases has no other structure of this formula, so none was compared.", "r²SCAN leaves the 4f electron of trivalent Ce at the Fermi level, which can make an insulator a metal. A partly filled 4f shell has several states in r²SCAN, and a calculation can end in one that is up to 0.1 eV per atom above the lowest. r²SCAN puts the magnetic metals Cr, Fe and Co too low in energy beside many of their compounds, so one that has been made can seem unstable, most of all where that element is among its competing phases. In our tests, the formation energies of CoSb, Co₂P, Zr₂Co, HfCo₂, FeGe, FeSi and Cr₃Si lay about 0.1 to 0.2 eV per atom above measured ones, but those of Pt's alloys with Cr or Fe (CrPt₃, FePt, FePt₃ and Fe₃Pt) lay about as far below.", "r²SCAN can give a metal moments that are too large, or that the real one lacks, and can choose the wrong order.", "The moment on Ce is the spin alone, without the orbital moment, which opposes the spin and is usually larger."], "values": {"formation_energy_eV_per_atom": -0.33, "energy_above_hull_meV_per_atom": 0, "cohesive_energy_eV_per_atom": 3.29, "band_gap_eV": 0.0, "states_at_fermi_level_per_eV_per_atom": 0.47, "unenhanced_sommerfeld_coefficient_mJ_per_K2_per_mol_of_atoms": 1.1, "density_g_per_cm3": 7.98, "volume_Å3_per_atom": 22.99, "magnetic_order": "antiferromagnetic", "kind_of_order_is_decided_in_this_method": true, "net_moment_μB_per_formula_unit": 0.0, "dimensions_of_bonding": 3, "is_polar": false, "nearest_neighbours_Å": {"Co–In": 2.72, "In–In": 2.86, "Ce–In": 3.28}, "neighbours": {"Ce": "12 In at 3.28 Å", "Co": "8 In at 2.72 Å [cube]", "In1": "8 In at 3.28 Å and 4 Ce at 3.28 Å [cuboctahedron]", "In2": "2 Co at 2.72 Å, 7 In (1 at 2.86 and 6 at 3.28 Å) and 2 Ce at 3.28 Å"}, "shortest_distances_of_other_pairs_Å": {"Ce–Co": 3.75}, "lowest_mixture_of_other_formulas": [{"formula": "Ce2CoIn8", "space_group": "P4/mmm", "share_of_atoms": 0.786, "formation_energy_eV_per_atom": -0.414, "structure_is_from": "the Materials Project"}, {"formula": "CoIn3", "space_group": "P4_2/mnm", "share_of_atoms": 0.191, "formation_energy_eV_per_atom": -0.011, "structure_is_from": "the Materials Project"}, {"formula": "Co", "share_of_atoms": 0.024}], "energy_above_that_mixture_meV_per_atom": -3}, "measured": ["Measured at an unlisted temperature: a = 4.601 Å and c = 7.540 Å (Izvestiya Akademii Nauk SSSR, Metally, page 213, 1989; COD 1524640). The relaxed volume is 0.8% larger. In the measured cell, the relaxed fractional coordinates put every atom within 0.02 Å of its measured place.", "Measurements find no magnetic order (quoted by Kaczorowski et al., arXiv:1001.4607, 2010).", "The measured effective moment of the f ion is 2.59 μB, a mean over directions, fitted above 200 K, from the magnetic susceptibility, on a single crystal (Petrovic et al., arXiv:cond-mat/0103168, 2001).", "The measured bulk modulus is 78.2 GPa, at 295 K, by high-pressure x-ray diffraction, on a powder (Kumar et al., arXiv:cond-mat/0405043, 2004).", "The measured slope of the bulk modulus with pressure is 3.94, at 295 K, by high-pressure x-ray diffraction, on a powder (Kumar et al., arXiv:cond-mat/0405043, 2004).", "The measured superconducting critical temperature is about 2.3 K, by electrical and magnetic measurements, on a single crystal (Jia et al., arXiv:1104.2649, 2011).", "The measured Sommerfeld coefficient is about 300 mJ/K² per mole of formula units, rising to about 1,000 when cooled further in a field, at 2.3 K (quoted by Chen et al., arXiv:cond-mat/0211320, 2002).", "The measured highest quadrupole resonance of its In atoms is 61.21 MHz, for ¹¹⁵In, at the site with the higher frequency, by nuclear quadrupole resonance, on a single crystal (Yamanaka et al., arXiv:1708.08229, 2017).", "Measured: Sommerfeld coefficient 41.4 mJ/(K²·mol of atoms) (HoCoGa5 type, 2.5 K, electronic C/T just above Tc, rises on cooling, specific heat).", "Measured: Sommerfeld coefficient 50 mJ/(K²·mol of atoms) (normal state, extrapolated to 0 K).", "Measured: Sommerfeld coefficient 41.4 mJ/(K²·mol of atoms).", "Measured: band gap 0 eV (a metal, no gap).", "Measured: volume 22.80 Å³/atom (diffraction)."], "structure": {"cell": {"a": 4.635, "c": 7.492}, "sites": [["Ce", "1a", 0, 0, 0], ["Co", "1b", 0, 0, 0.5], ["In", "1c", 0.5, 0.5, 0], ["In", "4i", 0, 0.5, 0.3089]], "relaxed_in": "r²SCAN", "before_relaxation": {"source": "a measured one from the Crystallography Open Database", "space_group": "P4/mmm", "cell": {"a": 4.601, "c": 7.54}, "sites": [["Ce", "1a", 0, 0, 0], ["Co", "1b", 0, 0, 0.5], ["In", "1c", 0.5, 0.5, 0], ["In", "4i", 0, 0.5, 0.3103]]}}, "notes_on_the_results": {"notes": ["The formation energy is relative to fcc Ce, ferromagnetic fcc Co (lower in r²SCAN than its usual form) and tetragonal In.", "The relaxed crystal is itself among the listed phases, one from the Materials Project, and the Materials Project or the COD lists a sample in its space group."]}, "run_times": {"relaxation_and_ground_state": ["r²SCAN single point, 8 runs: from 21 s (7 atoms, 294 k-points, light settings) to 2.7 min (7 atoms, 576 k-points, spin-polarised) on 4 vCPUs (AMD EPYC), summing to 8.9 min.", "r²SCAN single point, 4 runs (14 atoms, spin-polarised): from 31 s (150 k-points, light settings) to 76 s (144 k-points, light settings) on 16 vCPUs (AMD EPYC), summing to 3.4 min.", "r²SCAN relaxation, 3 runs (spin-polarised): from 64 s (7 atoms, 256 k-points, 5 steps) to 2.6 min (7 atoms, 576 k-points, 4 steps) on 16 vCPUs, summing to 5.0 min.", "r²SCAN single point with band energies (14 atoms, 288 k-points, bands at 88 k-points, spin-polarised): 42 s on 16 vCPUs (AMD EPYC).", "Together these used 3.0 vCPU-hours."]}}